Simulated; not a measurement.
{"formula": "LaInO3", "space_group": "Pnma", "property": "an insulator's quasiparticle gap, as photoemission measures it", "method": {"name": "G₀W₀, starting from the crystal as relaxed in r²SCAN", "program": "dft", "settings": {"start": "HSE06"}, "as_run": ["G₀W₀ from HSE06, by the DFT code, on the structure that r²SCAN relaxed in the DFT code, with the screening's full dependence on frequency and without spin–orbit coupling or phonons."], "by_quantity": ["band gap, least direct gap: G₀W₀ from HSE06"], "in_general": "One step of many-body perturbation theory corrects a starting functional's band edges for screened exchange and correlation. Excitons, phonons and spin–orbit coupling, which usually lower absorption edges, are left out. Started from r²SCAN it averaged 0.1 eV above 24 simple solids' measured gaps, and started from HSE06 0.3, scattering by 0.2. From r²SCAN, shallow filled d levels left gaps too narrow, by 1.4 eV in CuCl and 0.5 in ZnO, probably partly because our basis is incomplete. The DFT code calculates the quasiparticle levels. Our own scripts extrapolate them in plane waves and k-points, interpolate the corrections onto the crystal's denser bands, and for heavy atoms may estimate spin–orbit coupling from its effect in r²SCAN."}, "notes": ["G₀W₀ from HSE06, by the DFT code, on the structure that r²SCAN relaxed in the DFT code, with the screening's full dependence on frequency and without spin–orbit coupling or phonons."], "structure": {"cell": {"a": 5.95, "b": 8.251, "c": 5.735}, "sites": [["La", "4c", 0.0533, 0.25, 0.4845], ["In", "4a", 0, 0, 0], ["O", "4c", 0.4552, 0.25, 0.6129], ["O", "8d", 0.1983, 0.5597, 0.696]], "relaxed_in": "r²SCAN", "starting_structure": "a measured one from the Crystallography Open Database"}, "values": {"band_gap_by_G₀W₀_from_HSE06_in_eV": 5.13, "least_direct_gap_by_G₀W₀_from_HSE06_in_eV": 5.13, "excess_of_the_least_direct_gap_over_the_band_gap_by_G₀W₀_from_HSE06_in_eV": 0}, "notes_on_the_results": {"notes": ["Band gap by G₀W₀: 5.13 eV, direct, at Γ. Other k-points, in another valley or along a flat band, lie so near an edge in energy that whether the gap is direct is too close to tell. Taken at face value, the valence band is 0.05 eV lower at a point near k = (0, 0.33, 0) than at Γ. Here k is in the reciprocal axes of the conventional cell.", "In HSE06, G₀W₀'s two edge states lie 4.31 eV apart. With bare exact exchange in place of HSE06's exchange and correlation they would lie 12.0 eV apart, so screening takes back 6.9 eV. The quasiparticles' weights Z are 0.80 at the top and 0.85 at the bottom.", "Convergence: 27 k-points, with the screening and the empty bands cut off at 100 eV, give an unconverged 4.75 eV. Extrapolating the mesh, from 8 and 27 points, changes that by −0.01 eV. Extrapolating the basis, by runs with harder PAW files and cutoffs of up to 260 eV on a coarser mesh, from r²SCAN, and by a remainder that is fitted to higher cutoffs in small cells, changes it by +0.39 eV. The numerical error is about ±0.08 eV, mostly from the basis.", "Spin–orbit coupling changes r²SCAN's gap by under 0.02 eV."], "on_the_method": {"caveats": ["The numerical error is about ±0.08 eV, mostly from the basis."], "uncertainty_of_the_calculation": {"band gap": "0.08 eV"}}}, "run_times": {"this_calculation": ["G₀W₀@HSE06 quasiparticle energies with their ground state (20 atoms, 8 k-points, 723 bands, 100 eV screening cutoff): 82 s on 4 vCPUs (AMD EPYC).", "G₀W₀@HSE06 quasiparticle energies with their ground state (20 atoms, 3×3×3 k-mesh, 723 bands, 100 eV screening cutoff): 71 s on 16 vCPUs (AMD EPYC).", "G₀W₀@r²SCAN quasiparticle energies with their ground state, 3 runs (20 atoms, 2 k-points): from 19 s (723 bands, 100 eV screening cutoff) to 50 s (1,455 bands, 165 eV screening cutoff) on 4 vCPUs (AMD EPYC), summing to 1.9 min.", "G₀W₀@r²SCAN quasiparticle energies with their ground state (20 atoms, 2 k-points, 2,780 bands, 260 eV screening cutoff): 66 s on 16 vCPUs (AMD EPYC).", "r²SCAN single point with band energies (20 atoms, 36 k-points, bands at 8 k-points): 12 s on 4 vCPUs (AMD EPYC).", "r²SCAN+SOC single point with band energies (20 atoms, 36 k-points, with a search for the band edges over many further k-points): 24 s on 16 vCPUs (AMD EPYC).", "Together these used 57 vCPU-minutes."]}}